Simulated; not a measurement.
{"formula": "Na2S", "space_group": "Fm-3m", "property": "the elastic constants, and the bulk, shear and Young's moduli", "method": {"name": "small strains, starting from the crystal as relaxed in vdW-DF3-opt2", "program": "VASP 6.6.1", "run_in": "vdW-DF3-opt2", "as_run": ["VASP strained the relaxed crystal, in vdW-DF3-opt2."], "in_general": "The cell is strained slightly along each independent direction, its atoms are relaxed, and the elastic constants are read from the stresses, in the ground state's own method and magnetic order. The moduli are Hill's means for a dense polycrystal at 0 K. They say how a perfect crystal gives at first, and nothing of when it yields or breaks. Our DFT code, VASP or ABINIT gives the forces and stresses, and our own scripts fit the constants to them. Outside our DFT code they also relax the atoms, and they correct VASP's stress for its cutoff."}, "notes": ["VASP strained the relaxed crystal, in vdW-DF3-opt2."], "structure": {"cell": {"a": 6.498}, "sites": [["Na", "8c", 0.25, 0.25, 0.25], ["S", "4a", 0, 0, 0]], "relaxed_in": "vdW-DF3-opt2", "starting_structure": "a measured one from the Crystallography Open Database"}, "values": {"bulk_modulus_in_GPa": 30, "shear_modulus_in_GPa": 19, "Young's_modulus_in_GPa": 47}, "notes_on_the_results": {"notes": ["Elastic constants in GPa (atoms relaxed under strains of about 1%): C₁₁ = 56.2, C₁₂ = 17.2, C₄₄ = 18.4.", "A polycrystal, by Hill's mean: bulk modulus 30.2 GPa, shear modulus 18.8 GPa, Young's modulus 46.8 GPa, Poisson's ratio 0.24."]}, "run_times": {"this_calculation": ["The learned potential PET-OMat, finite-difference Hessian to precondition DFT's relaxation, 2 runs (3 atoms): 10 s each on 4 vCPUs (AMD EPYC).", "VASP, vdW-DF3-opt2 relaxation in a fixed cell for the elastic constants, 2 runs (3 atoms, 7×7×7 k-mesh, 2 steps): 25 to 26 s each on 16 vCPUs (AMD EPYC).", "Together these used 15 vCPU-minutes."]}}